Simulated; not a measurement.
{"formula": "ZnSiAsP", "space_group": "I2_12_12_1", "property": "band gap", "method": {"name": "HSE06, without phonons or spin–orbit coupling, but for the values that name the coupling", "program": "dft", "known_error": "In our tests on 150 semiconductors to which it gave 1 to 4 eV, HSE06 missed the measured gap by 0.3 eV on average, and was up to about 1 eV too narrow in ionic ones."}, "notes": ["HSE06's band edges were sought on its k-mesh, at points where the ground state's bands lie at or near their edges, and where its own levels pointed to a narrower gap. So a place that symmetry doesn't fix is usually taken from those bands, and is only rough.", "Coordinates of k are in the reciprocal axes of the conventional cell."], "values": {"band_gap_eV": 1.81, "gap_type": "indirect", "valence_top_at": "Γ", "conduction_bottom_at": "near k = (0.11, 0, 1)", "least_direct_gap_eV": 1.87, "least_direct_gap_at": "Γ", "band_gap_with_spin_orbit_eV": 1.77}, "structure": {"cell": {"a": 5.471, "b": 5.51, "c": 10.693}, "sites": [["Zn", "4c", 0, 0.25, 0.1175], ["Si", "4c", 0, 0.25, 0.6213], ["As", "4a", 0.2601, 0, 0.25], ["P", "4b", 0.25, 0.5197, 0]], "relaxed_in": "r²SCAN", "starting_structure": "a calculated one from the Materials Project"}, "ground_state": {"method": "r²SCAN", "program": "dft", "energy_above_hull_meV_per_atom": 8, "band_gap_eV": 1.41, "magnetic_order": "none"}, "notes_on_the_results": {"notes": ["The gap with spin–orbit coupling is HSE06's, less the 0.04 eV that the coupling takes from the gap in r²SCAN on this structure."]}, "run_times": {"this_property": ["HSE06 single point with band energies (8 atoms, 5×5×5 k-mesh, bands at 3 k-points): 44 s on 16 vCPUs (AMD EPYC).", "r²SCAN+SOC single point with band energies (8 atoms, 72 k-points, with a search for the band edges): 55 s on 16 vCPUs (AMD EPYC).", "Together these used 26 vCPU-minutes.", "Of these, the runs added for a study of the band edges with spin–orbit coupling used 15 vCPU-minutes."]}}